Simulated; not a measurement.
{"title": "the first reaction of I• near the Si–Si chain bond of (*Si)(*SiH)₂SiI, on Si(110), with one H on each top Si atom", "sort": "an etchant's first reaction at a bond", "process": "chemical etching, by neutral molecules or atoms in a vacuum, with no ions, light or solvent", "equation": "the surface + I(g) → I (on its neighbour Si58), with the surface's Si40–Si58 parted", "notation": "A star marks an atom that is bound to the rest of the solid, a dot a dangling bond, and (g) one molecule or atom in the gas.", "surface": "Si(110), with one H on each top Si atom. On the reacting Si atom, I took the place of H.", "molecules": ["I, iodine atom"], "method": {"slab": "The slab was cut from the bulk crystal, with 5 atomic layers and an H-capped back. The lowest layer and its H are held. For this record DFT relaxed all but the 24 held atoms of the slab's 84 (Si₆₀H₂₃I), in a periodic cell of 11.53 by 10.87 Å at 90° (1.25 nm²) that is 25 Å high.", "dft": "Plane-wave PAW DFT, with a cutoff of 510 eV (around which the plane waves fade out), a 2×2 mesh of k-points shifted from Γ by 0.5 and 0.5 of a step, Gaussian smearing of 0.01 eV and a dipole correction. Each gas is one molecule in a box, at the same cutoff. Structures were converged on r²SCAN+rVV10's own forces, to 0.03 eV/Å unless a doubt says otherwise, by our optimiser, in which a learned potential only chooses the next point. Each energy is then a single point with a search for lower electronic states, magnetic ones included. The values in HSE06-D3(BJ), rev-vdW-DF2 and RPBE are such single points on r²SCAN+rVV10's structures, and not those methods' own minima or saddles. RPBE has no dispersion term, so can put a state that dispersion binds, as it does a large adsorbed molecule, far too high.", "search": "Paths were searched with the potential PET-MAD (PET-MAD-S 1.6, learned from r²SCAN without spin), with D3(BJ) added. From 3 choices of reacting atoms it relaxed 124 poses with the bonds half made, tried to climb from 6 of them to saddles, and drove the bonds from 10 other starts, and found 14 paths, repeats included. The choices were of these sorts: at the reacting atom; at its neighbour. 2 of the lowest paths were then tried in DFT. The record gives one that runs downhill from the gas if there is one, and otherwise the lowest, preferring those without side reactions. Each saddle has a negative curvature in DFT, and was followed down on both sides. A lower path, or another reaction altogether, may exist. Any barrier between the gas and the path's start wasn't searched for in DFT. Beside those counts, a second search from 22 new starts, with another learned potential, offered DFT one further path. The path that is given came from it. Paths that begin after some other reaction were refused. DFT also relaxed an adsorbed form that an earlier search had met on this surface, for this step or another. That gave the adsorbed complex.", "clusters": "A value “on a cluster” is the slab's in HSE06-D3(BJ), plus the named method's less HSE06-D3(BJ)'s on H15I2Si7, which is cut from each structure around the reacting atoms, with H on its 13 cut bonds. A gas is its own cluster. Those runs are the DFT code's, all-electron and scalar-relativistic, with the functionals in x2c-TZVPPall with added diffuse functions, and with no counterpoise correction. CCSD(T) is on restricted Hartree–Fock orbitals, with a frozen core and frozen natural orbitals, in x2c-TZVPPall, and MP2 adds the step to x2c-QZVPPall with diffuse functions, without extrapolating. Whatever the cluster leaves out, such as most of a molecule's binding by dispersion, stays the hybrid's. As a test of the cut, the change from r²SCAN+rVV10 to HSE06-D3(BJ) in the barrier differs by 0.01 eV between cluster and slab, or 4% of that value.", "zero_point_terms": "They are harmonic, from the vibrations of 7 atoms at and around the reacting bonds, with all the others held.", "warnings": "The optimiser's points go through the program's interface for dynamics, which can warn of a trajectory's energy whenever the search jumps to an unrelated structure. A real change of electronic state at a given structure shows against its single point, and is then listed as a doubt."}, "known_errors": ["For five abstractions of H from silanes and germane by H or Br atoms in the gas, whose measured activation energies are 0.03 to 0.22 eV, r²SCAN+rVV10 and HSE06-D3(BJ) gave no barrier, and CCSD(T) on r²SCAN+rVV10's paths was 67% too low, so all missed our mark. The highest step of one atom's removal didn't predict the measured activation energies of eight whole etches of Si and SiO₂, and missed our mark. Three of those, all by halogens or their atoms, had a stage for which no path to a stable product was found, and the other five were off by 0.8 eV on average (about 80%).", "In a random 44 steps with a whole barrier, a harder search from another seed moved that by a mean 0.04 eV (3%), and lowered no highest saddle by over 0.05 eV, but in two it found only a barrier 0.3 or 0.5 eV (5 or 48%) higher. Of eight with a partial or stray path, it lowered one by 1.05 eV (75% of those barriers' mean). Of 11 with no barrier, it gave a saddle in one. ", "Energies are electronic ones, extrapolated to no smearing, with no zero-point, thermal or entropy terms and no spin–orbit coupling. They hold for this slab and coverage, and the slab's size wasn't varied for this case.", "Only this bond was searched, so the etchant may react more easily at another. "], "doubts": ["Semilocal DFT spreads an unpaired electron too widely, which usually lowers a radical's barriers, and can remove them.", "Spin–orbit coupling is left out. It lowers a free halogen atom more than a bound one, so energies from the gas are too low, slightly for Cl and most for I.", "Some of these results are doubtful; see the notes after them."], "reacting_bonds": {"mechanism_searched": "A search for the cleavage of just this bond found no path from the whole etchant and surface. So this one asked only for the radical's binding to either of its atoms, and the equation tells what followed.", "how_the_search_began": "at its neighbour", "bonds_to_form": ["Si58–I85"]}, "outcome": "One saddle was found on the path. In the adsorbed complex I85 is partly bonded to I84, at 3.26 Å. That counts as adsorption, since Si49–I84 only stretches from 2.49 to 2.52 Å.", "values": [{"quantity": "barrier", "definition": "The energy of the saddle less that of the adsorbed complex. The path itself starts 0.05 eV above the latter, and no barrier between those two was calculated.", "eV": {"r²SCAN+rVV10": 0.27, "CCSD(T) on a cluster": 0.4, "HSE06-D3(BJ)": 0.28, "rev-vdW-DF2": 0.25, "RPBE": 0.41, "ωB97M-V on a cluster": 0.44}, "agreement": "The slab's 3 methods with dispersion span 0.03 eV, or 11% of r²SCAN+rVV10's value.", "zero_point_term_to_add_eV": {"r²SCAN+rVV10": -0.04}}, {"quantity": "saddle's energy from the gas", "definition": "The energy of the saddle less that of the reactants apart. It's negative where the saddle lies below the gas's level.", "eV": {"r²SCAN+rVV10": -0.27, "CCSD(T) on a cluster": 0.03, "HSE06-D3(BJ)": -0.3, "rev-vdW-DF2": -0.36, "RPBE": 0.14, "ωB97M-V on a cluster": 0.02}, "agreement": "The slab's 3 methods with dispersion agree on the sign, and span 0.09 eV, or 33% of r²SCAN+rVV10's value. RPBE, without dispersion, has the opposite sign to r²SCAN+rVV10.", "zero_point_term_to_add_eV": {"r²SCAN+rVV10": -0.04}}, {"quantity": "reverse barrier", "definition": "The energy of the saddle less that of the path's end.", "eV": {"r²SCAN+rVV10": 0.13, "CCSD(T) on a cluster": 0.28, "HSE06-D3(BJ)": 0.21, "rev-vdW-DF2": 0.09, "RPBE": 0.17, "ωB97M-V on a cluster": 0.28}, "agreement": "The slab's 3 methods with dispersion span 0.12 eV, or 92% of r²SCAN+rVV10's value.", "zero_point_term_to_add_eV": {"r²SCAN+rVV10": -0.03}}, {"quantity": "adsorption energy", "definition": "The energy of the adsorbed complex less that of the reactants apart. It's negative where the gas binds, before it reacts. Only places near the reacting sites were searched.", "eV": {"r²SCAN+rVV10": -0.54, "CCSD(T) on a cluster": -0.37, "HSE06-D3(BJ)": -0.58, "rev-vdW-DF2": -0.61, "RPBE": -0.26, "ωB97M-V on a cluster": -0.41}, "agreement": "The slab's 3 methods with dispersion agree on the sign, and span 0.07 eV, or 13% of r²SCAN+rVV10's value. RPBE, without dispersion, has the same sign as r²SCAN+rVV10.", "zero_point_term_to_add_eV": {"r²SCAN+rVV10": 0.0}}, {"quantity": "reaction energy", "definition": "The energy of the path's end less that of the reactants apart. It's negative where the step releases energy. The product is the minimum in which this path ends, and may not be the lowest.", "eV": {"r²SCAN+rVV10": -0.41, "CCSD(T) on a cluster": -0.25, "HSE06-D3(BJ)": -0.51, "rev-vdW-DF2": -0.46, "RPBE": -0.03, "ωB97M-V on a cluster": -0.25}, "agreement": "The slab's 3 methods with dispersion agree on the sign, and span 0.10 eV, or 24% of r²SCAN+rVV10's value.", "zero_point_term_to_add_eV": {"r²SCAN+rVV10": -0.01}}], "rate_constants": {"about": "log₁₀ of rates in s⁻¹ over one saddle at one site, by harmonic transition-state theory. Each takes its method's energies, and r²SCAN+rVV10's quantum vibrations of the atoms that the zero-point terms cover, with those under 50 cm⁻¹ raised to that. The spread is that of the methods with dispersion. It isn't the whole error, since tunnelling, other paths, anharmonic motion and the other atoms' entropy are left out. None is given where a barrier is too low for the theory, or from a molecule that the method binds by under 3kT. They haven't been checked against measurements, and aren't rates of growth or etching.", "tables": [{"of": "From the gas over the saddle. It's for a free site and an ideal gas at 1 Torr, and holds while adsorbed molecules mostly desorb again. None is given where they would mostly fill the site.", "rates": [{"celsius": 25, "log10_per_second": {"r²SCAN+rVV10": null, "CCSD(T) on a cluster": 4.1, "HSE06-D3(BJ)": null, "rev-vdW-DF2": null, "RPBE": 2.1, "ωB97M-V on a cluster": 4.1}}, {"celsius": 250, "log10_per_second": {"r²SCAN+rVV10": null, "CCSD(T) on a cluster": 4.2, "HSE06-D3(BJ)": null, "rev-vdW-DF2": null, "RPBE": 3.1, "ωB97M-V on a cluster": 4.2}}, {"celsius": 600, "log10_per_second": {"r²SCAN+rVV10": null, "CCSD(T) on a cluster": 4.4, "HSE06-D3(BJ)": null, "rev-vdW-DF2": null, "RPBE": 3.7, "ωB97M-V on a cluster": 4.4}}]}, {"of": "From the adsorbed complex over the saddle. The molecule can desorb instead, so this doesn't rank gases by how readily they react.", "rates": [{"celsius": 25, "log10_per_second": {"r²SCAN+rVV10": 8.9, "CCSD(T) on a cluster": 6.6, "HSE06-D3(BJ)": 8.6, "rev-vdW-DF2": 9.2, "RPBE": 6.5, "ωB97M-V on a cluster": 6.0}, "spread_in_decades": 3.2}, {"celsius": 250, "log10_per_second": {"r²SCAN+rVV10": 10.6, "CCSD(T) on a cluster": 9.3, "HSE06-D3(BJ)": 10.5, "rev-vdW-DF2": 10.8, "RPBE": 9.3, "ωB97M-V on a cluster": 9.0}, "spread_in_decades": 1.8}, {"celsius": 600, "log10_per_second": {"r²SCAN+rVV10": 11.6, "CCSD(T) on a cluster": 10.8, "HSE06-D3(BJ)": 11.5, "rev-vdW-DF2": 11.7, "RPBE": 10.8, "ωB97M-V on a cluster": 10.6}, "spread_in_decades": 1.1}]}, {"of": "Backwards from the path's end over the saddle.", "rates": [{"celsius": 25, "log10_per_second": {"r²SCAN+rVV10": 10.7, "CCSD(T) on a cluster": 8.3, "HSE06-D3(BJ)": 9.5, "rev-vdW-DF2": 11.4, "RPBE": 10.1, "ωB97M-V on a cluster": 8.3}, "spread_in_decades": 3.1}, {"celsius": 250, "log10_per_second": {"r²SCAN+rVV10": 11.6, "CCSD(T) on a cluster": 10.2, "HSE06-D3(BJ)": 10.9, "rev-vdW-DF2": 12.0, "RPBE": 11.3, "ωB97M-V on a cluster": 10.2}, "spread_in_decades": 1.8}, {"celsius": 600, "log10_per_second": {"r²SCAN+rVV10": 12.1, "CCSD(T) on a cluster": 11.2, "HSE06-D3(BJ)": 11.6, "rev-vdW-DF2": 12.3, "RPBE": 11.9, "ωB97M-V on a cluster": 11.2}, "spread_in_decades": 1.1}]}]}, "states": {"about": "All of these are r²SCAN+rVV10's, unless a key names another method. An atom's number is its place in the cell, and a bonded neighbour is any atom within about 1.3 times the sum of the covalent radii, which at a saddle can be a mere contact. Energies count from the surface before the step, with any arriving gas far away. An imaginary wavenumber is from DFT's curvature along a direction that the optimiser's model gave, so its size is a lower limit. Stiff vibrations are the harmonic ones above 1300 cm⁻¹, of the atoms around the reacting bonds alone. Bader's charges are left out where their basins were doubtful, and on a slab with covalent bonds between like atoms, where their signs can mislead. Löwdin's are on another scale, and are too positive by the electrons that their orbitals miss, as their mean shows. Atoms' moments are Hirshfeld's. A slab's gap and edges are those of the whole thin slab at its k-points, surface states and underside included, so they aren't the material's own. Those points omit Γ, so they can overstate even the slab's gap, and serve only to compare states. The dipole is the whole cell's, and is positive where its positive end is on top.", "in_order": [{"state": "the surface before the step", "is": "a minimum", "stiff_vibrations_per_cm": [2154, 2159], "bonded_neighbours_Å": {"Si58": "H81 1.49, Si49 2.34, Si40 2.34, Si51 2.35"}, "loewdin_charges_e": {"Si58": 0.14, "mean of all atoms": 0.04}, "gap_eV": {"r²SCAN+rVV10": 2.06, "HSE06-D3(BJ)": 2.5}, "band_edges_from_the_vacuum_eV": {"r²SCAN+rVV10": {"highest_filled": -5.45, "lowest_empty": -3.39}, "HSE06-D3(BJ)": {"highest_filled": -5.7, "lowest_empty": -3.2}}, "dipole_e_Å": -0.11}, {"state": "the arriving gas", "is": "an atom of I", "bonded_neighbours_Å": {"I85": "none"}, "loewdin_charges_e": {"I85": 0.01, "mean of all atoms": 0.01}, "moments_muB": {"molecule": 1.0, "I85": 1.0}}, {"state": "the adsorbed complex", "is": "a minimum off the path, the lowest that was found with the gas whole, which may lie at another site", "energy_eV": -0.54, "lengths_Å": {"I85–I84": 3.26, "I85–H81": 3.35}, "stiff_vibrations_per_cm": [2156, 2176], "bonded_neighbours_Å": {"H81": "Si58 1.49", "I84": "Si49 2.52, I85 3.26", "I85": "I84 3.26"}, "loewdin_charges_e": {"H81": -0.03, "I84": 0.07, "I85": -0.23, "mean of all atoms": 0.04}, "moments_muB": {"cell": 1.0, "I85": 0.68, "I84": 0.26}, "gap_eV": {"r²SCAN+rVV10": 0.86, "HSE06-D3(BJ)": 1.31}, "dipole_e_Å": -0.48, "other_bonds_since_the_reactants": "I84–I85 formed"}, {"state": "the path's start", "is": "a minimum", "energy_eV": -0.49, "lengths_Å": {"Si58–I85": 3.62}, "other_bonds_since_the_reactants": "H81–I85 formed"}, {"state": "the saddle", "is": "a saddle", "energy_eV": -0.27, "lengths_Å": {"Si58–I85": 2.87}, "imaginary_wavenumber_per_cm": 129, "stiff_vibrations_per_cm": [1967, 2173], "bonded_neighbours_Å": {"Si58": "H81 1.52, Si51 2.35, Si49 2.36, Si40 2.45, I85 2.87", "I85": "Si58 2.87"}, "loewdin_charges_e": {"Si58": 0.16, "I85": -0.18, "mean of all atoms": 0.04}, "moments_muB": {"cell": 1.0, "I85": 0.46, "Si40": 0.15}, "gap_eV": {"r²SCAN+rVV10": 0.57, "HSE06-D3(BJ)": 0.95}, "dipole_e_Å": -0.37}, {"state": "the path's end", "is": "a minimum", "energy_eV": -0.41, "lengths_Å": {"Si58–I85": 2.5}, "stiff_vibrations_per_cm": [2127, 2153], "bonded_neighbours_Å": {"Si58": "H81 1.49, Si51 2.35, Si49 2.38, I85 2.50", "I85": "Si58 2.50"}, "loewdin_charges_e": {"Si58": 0.28, "I85": -0.12, "mean of all atoms": 0.04}, "moments_muB": {"cell": 1.0, "Si40": 0.43}, "gap_eV": {"r²SCAN+rVV10": 0.97, "HSE06-D3(BJ)": 1.28}, "dipole_e_Å": -0.27, "other_bonds_since_the_reactants": "Si40–Si58 parted"}]}, "structures": {"about": "Positions in Å of the reacting groups and the atoms that hold them, with the vacuum along +z. The minima and saddles are r²SCAN+rVV10's. The slab is periodic in its plane, so two bonded atoms may be printed a cell apart.", "the path's start": "Si40 7.69 6.83 12.93; Si49 5.75 4.15 14.86; Si51 9.62 4.08 14.89; Si58 7.70 5.42 14.80; H81 7.67 6.28 16.13; I85 7.78 6.88 18.10", "the saddle": "Si40 7.68 6.78 12.91; Si49 5.75 4.20 14.91; Si51 9.63 4.13 14.89; Si58 7.71 5.49 14.99; H81 7.62 6.90 15.54; I85 8.24 5.81 17.78", "the path's end": "Si40 7.67 6.82 12.83; Si49 5.77 4.18 14.97; Si51 9.69 4.05 14.94; Si58 7.79 5.29 15.57; H81 7.82 6.73 15.20; I85 8.06 5.56 18.04"}, "notes_on_the_results": {"doubts": ["By the path's end, Si40–Si58 parted too. The search didn't ask for that, and the energies include it."]}, "run_times": ["r²SCAN+rVV10 relaxation, with the learned potential PET-MAD choosing the steps, 5 runs (84 to 85 atoms): 53 to 1,619 s each on 16 vCPUs (AMD EPYC 9755, Intel Xeon).", "r²SCAN+rVV10 single point, with a search for lower electronic states, 8 runs (84 to 85 atoms): 55 to 382 s each on 16 vCPUs (AMD EPYC, AMD EPYC 9755, Intel Xeon, Intel Xeon 6975P-C).", "search for the step's paths with the learned potential PET-MAD and D3(BJ), 2 runs (85 atoms): 744 to 2,258 s each on 16 vCPUs (AMD EPYC).", "starts for a second search with the learned potential PET-MAD and D3(BJ), 2 runs (85 atoms): 118 to 137 s each on 8 vCPUs (Intel Xeon).", "searches for saddles and their ends with a learned potential, and not DFT, 2 runs (85 atoms): 24 to 185 s each on one shared H100.", "search for the lowest product with the learned potential PET-MAD and D3(BJ) (85 atoms): 182 s on 16 vCPUs (AMD EPYC).", "r²SCAN+rVV10 relaxation of a molecule in the DFT code, with the learned potential PET-MAD choosing the steps (1 atoms): 49 s on 8 vCPUs (AMD EPYC).", "r²SCAN+rVV10 single point of a molecule in the DFT code, with a search for lower electronic states (1 atoms): 74 s on 8 vCPUs (AMD EPYC).", "single points on a second search's paths with the learned potential PET-MAD and D3(BJ) (85 atoms): 29 s on 4 vCPUs (AMD EPYC).", "r²SCAN+rVV10 search for saddles and their ends in the DFT code, with the learned potential PET-MAD choosing the steps (85 atoms): 1,564 s on 16 vCPUs (AMD EPYC).", "rev-vdW-DF2 single point of a molecule in the DFT code, with a search for lower electronic states (1 atoms): 57 s on 8 vCPUs (AMD EPYC).", "RPBE single point of a molecule in the DFT code, with a search for lower electronic states (1 atoms): 26 s on 8 vCPUs (AMD EPYC).", "HSE06-D3(BJ) single point of a molecule in the DFT code, with a search for lower electronic states (1 atoms): 38 s on 8 vCPUs (AMD EPYC).", "rev-vdW-DF2 single point, with a search for lower electronic states (84 atoms): 68 s on 16 vCPUs (AMD EPYC).", "RPBE single point, with a search for lower electronic states (84 atoms): 103 s on 16 vCPUs (Intel Xeon Platinum 8259CL).", "HSE06-D3(BJ) single point, with a search for lower electronic states (84 atoms): 15 s on one H100.", "rev-vdW-DF2 single points on 3 structures in the DFT code, with a search for lower electronic states (85 atoms): 155 s on 16 vCPUs (AMD EPYC).", "RPBE single points on 3 structures in the DFT code, with a search for lower electronic states (85 atoms): 109 s on 16 vCPUs (AMD EPYC).", "HSE06-D3(BJ) single points on 3 structures in the DFT code, with a search for lower electronic states (85 atoms): 52 s on one H100.", "r²SCAN+rVV10 force constants by finite differences in the DFT code, 4 runs (84 to 85 atoms): 348 to 1,582 s each on 16 vCPUs (AMD EPYC, Intel Xeon).", "r²SCAN+rVV10 force constants by finite differences in the DFT code (1 atoms): 93 s on 8 vCPUs (AMD EPYC).", "single points of a molecule or a capped cluster in HSE06-D3(BJ), ωB97M-V, r²SCAN+rVV10, in a triple-zeta basis, in the DFT code, 5 runs (1 to 24 atoms): 7 to 434 s each on 8 vCPUs (AMD EPYC, AMD EPYC 9755).", "CCSD(T) of a molecule or a capped cluster in a triple-zeta basis, with MP2 in a quadruple-zeta one, in the DFT code (23 atoms): 292 s on 16 vCPUs (Intel Xeon 6975P-C).", "CCSD(T) of a molecule or a capped cluster in a triple-zeta basis, with MP2 in a quadruple-zeta one, in the DFT code (1 atoms): 23 s on 8 vCPUs (Intel Xeon).", "CCSD(T) of a molecule or a capped cluster in a triple-zeta basis, with MP2 in a quadruple-zeta one, in the DFT code, 3 runs (24 atoms): 626 to 1,490 s each on 32 vCPUs (AMD EPYC 9755).", "search for open lines to the bond with the learned potential PET-MAD and D3(BJ) (85 atoms): 275 s on 16 vCPUs (AMD EPYC)."]}